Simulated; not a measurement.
{"material": "TaSi₂ on AlGaN₂(000-1)", "family": "contacts to nitride semiconductors", "design": {"semiconductor": "AlGaN2", "face": "(000-1)", "contact": "TaSi2"}, "name": "TaSi₂ on AlGaN₂(000-1)", "semiconductor": "AlGaN2", "semiconductor_face": "(000-1)", "contact": "TaSi2", "contact_structure": "CrSi₂ type", "contact_space_group": "P6_222", "spin": "none, so any magnetic order is left out", "terminating_element": null, "segregated_element": null, "method": "Periodic cells of alternating semiconductor and contact, each with two interfaces and its own orientation of the contact, which takes the strain. The learned potential PET-MAD chose each cell's endings and arrangement. Our DFT code then relaxed all but the semiconductor's middle in r²SCAN (PAW, 480 eV). A barrier joins r²SCAN's Fermi level to the bulk's HSE06 band edges through the electrostatic potential in that middle, with spin–orbit coupling in the valence edge. It is the named face's, and the interface energy is the mean of that face's and the opposite one's. The interface energy is against the bulk semiconductor and the strained contact, whose strain energy is the learned potential's, at the chemical potentials given, which are in the middle of any range that is left free, and against the pure element for any added atoms. That with no reservoir has each cell at the potentials that favour it least, of those that the two crystals allow with the difference between the two mixed elements held as given. A relaxation has settled once its forces are under 0.12 eV/Å and the next step promises under 0.03 eV, or once they are under 0.35 eV/Å and two steps have gained under 0.03 eV.", "check_against_measurements": {"summary": "This method failed its comparison with measurements on such contacts. Against published electron barriers of 13 contacts on GaN and AlN, it was 1.16 eV off (root mean square), though studies of n-type and p-type layers differ by more than that among themselves. Within one study, the difference between two contacts was 1.00 eV off, which is worse than the 0.42 eV of predicting none. AlGaN₂, BN, most compounds and interface energies are unchecked. That comparison came before the search was made to favour stoichiometric faces, and a rerun of most of its cases was still worse than predicting none. The calculated gaps of GaN and AlN are 3.15 and 5.61 eV, against a measured 3.43 (Liu et al., MRS Proceedings) and 6.02 (Physical Review B 82, 075208, 2010). So these values are this method's, and aren't known to be a real contact's.", "properties": {}}, "notes": ["across this face the ordered alloy is a stack of pure planes, and each face is tried with only three of its four endings, so which parent compound's layer the contact meets, and a surplus of up to a plane, needn't be a preference", "on this polar face the barrier is rough, as the potential's slope in the semiconductor's middle is followed in a straight line to the face", "every interface is clean and at 0 K; the search lets the outer 3 to 4 Å of each crystal mix, which for a reactive metal can take up most or all of the contact, as that may be only 11 Å thick", "the search is short and can miss the lowest arrangement, and the barriers have no image lowering or band bending", "the k-mesh is shifted to leave out the zone's centre, so states at a band's very edge aren't sampled; a negative barrier means that the Fermi level lies in the band, and its size is rough", "VASP supplied the band edges' small steps from the k-mesh to the true extrema, and the spin–orbit shift", "the two mixed elements' chemical potentials differ as the energies of formation of AlN and GaN do, or as nearly as the contact allows", "in choosing the cells, any more or less N than a stoichiometric face has was priced at whichever end of the semiconductor's range of chemical potentials favours it least", "AlGaN₂ is an ordered crystal, which stands for the alloy with equal parts", "the search could add or remove outer atoms, so the element that meets the contact needn't be the one that usually ends this face"], "caution": "Some of these results are doubtful; see the notes after them.", "electron_barrier_eV": 0.89, "hole_barrier_eV": 3.3, "hse06_band_gap_eV": 4.18, "interface_energy_J_per_m2": 1.64, "interface_energy_with_no_reservoir_J_per_m2": 2.2, "values_are": "means over the cells", "cells_without_a_result": 0, "barrier_standard_error_eV": 0.19, "barrier_standard_error_is": "from the 0.27 eV by which such a contact's cells usually scatter", "chemical_potentials_against_the_elements_eV": {"Al": -2.6, "Ga": -0.65, "N": -0.65, "Ta": -0.69, "Si": -0.35}, "cells": [{"contact_face": "(0001)", "contact_strains_percent": [0.5, 0.5], "area_angstrom2": 60.0, "formula": "Al28Ga28N61Si41Ta19", "electron_barrier_eV": 0.72, "hole_barrier_eV": 3.46, "interface_energy_J_per_m2": 1.68, "rough_electron_barrier_at_the_opposite_face_eV": 1.75, "k_mesh": [4, 4, 1], "largest_force_eV_per_angstrom": 0.129, "relaxation_settled": true, "thickest_mixed_layer_angstrom": 0.0, "contact_atoms": 60, "contact_atoms_over_3.6_angstrom_from_the_semiconductors": 40, "structure_from_the_learned_potential": {"lattice_angstrom": [[-7.864, -2.724, 0.0], [-1.573, -8.172, 0.0], [0.665, 3.231, 36.136]], "species": ["Si", "Si", "Ta", "Ta", "Si", "Ta", "Si", "Si", "Si", "Si", "Ta", "Ta", "Si", "Si", "N", "Ta", "Si", "Si", "N", "N", "N", "N", "N", "Ga", "Ga", "Ga", "Ga", "Ga", "Ga", "N", "N", "N", "Ga", "N", "N", "N", "Al", "Al", "Al", "Al", "Al", "Al", "Al", "N", "N", "N", "N", "N", "N", "N", "Ga", "Ga", "Ga", "Ga", "Ga", "Ga", "Ga", "N", "N", "N", "N", "N", "N", "N", "Al", "Al", "Al", "Al", "Al", "Al", "Al", "N", "N", "N", "N", "N", "N", "N", "Ga", "Ga", "Ga", "Ga", "Ga", "Ga", "Ga", "N", "N", "N", "N", "N", "N", "N", "Al", "Al", "Al", "Al", "Al", "Al", "Al", "N", "N", "N", "N", "N", "N", "N", "Ga", "Ga", "Ga", "Ga", "Ga", "Ga", "Ga", "N", "N", "N", "N", "N", "N", "N", "Al", "Al", "Al", "Al", "Al", "Al", "Al", "N", "N", "N", "N", "N", "N", "N", "Si", "Si", "Si", "Si", "Si", "Si", "Ta", "Ta", "Ta", "Si", "Si", "Ta", "Si", "Si", "Si", "Si", "Ta", "Ta", "Ta", "Si", "Si", "Si", "Si", "Si", "Si", "Si", "Si", "Si", "Ta", "Ta", "Ta", "Si", "Si", "Si", "Si", "Si", "Si", "Ta", "Ta", "Ta", "Si", "Si", "Si"], "cartesian_positions_angstrom": [[-6.817, -6.469, -13.056], [-2.014, -7.395, -12.992], [-6.174, -3.66, -12.929], [-4.662, -8.228, -12.962], [-0.914, -1.864, -13.035], [-1.502, -4.645, -12.864], [-7.254, -9.058, -12.901], [-4.078, -5.455, -12.877], [-3.596, -2.834, -12.863], [-3.145, -8.104, -10.966], [-5.673, -5.978, -10.906], [-8.63, -9.685, -10.806], [-7.534, -4.131, -10.65], [-6.042, -8.739, -10.747], [-1.622, -4.439, -10.272], [-2.039, -2.476, -10.859], [-3.108, -5.292, -10.526], [-5.054, -2.978, -10.368], [-3.71, -1.898, -9.806], [-6.292, -7.363, -9.747], [-2.864, -6.85, -9.783], [-4.525, -4.543, -9.765], [-1.575, -2.715, -7.396], [-3.223, -1.806, -7.876], [-6.299, -7.284, -7.843], [-3.105, -7.236, -7.872], [-7.835, -4.524, -8.02], [-4.7, -4.549, -7.787], [-1.532, -4.539, -7.979], [-4.688, -8.162, -7.282], [-6.308, -5.451, -7.279], [-7.885, -8.201, -7.302], [-7.892, -10.023, -8.082], [0.007, -0.026, -7.282], [-4.773, -2.719, -7.227], [-3.089, -5.418, -7.255], [-7.874, -8.187, -5.381], [-6.303, -5.451, -5.363], [-4.737, -2.717, -5.344], [-4.704, -8.171, -5.365], [-3.122, -5.439, -5.351], [-1.566, -2.722, -5.407], [0.009, -0.008, -5.38], [-1.561, -4.525, -4.823], [-7.872, -4.545, -4.825], [-7.876, -9.987, -4.801], [-6.292, -7.275, -4.833], [-4.719, -4.548, -4.821], [-3.139, -1.822, -4.835], [-3.136, -7.262, -4.821], [-1.573, -4.54, -2.846], [-7.864, -4.54, -2.846], [-7.864, -9.988, -2.846], [-6.291, -7.264, -2.846], [-4.718, -4.54, -2.846], [-3.145, -1.816, -2.846], [-3.145, -7.264, -2.846], [-7.864, -8.172, -2.178], [-6.291, -5.448, -2.178], [-4.718, -2.724, -2.178], [-4.718, -8.172, -2.178], [-3.145, -5.448, -2.178], [-1.573, -2.724, -2.178], [0.0, 0.0, -2.178], [-7.864, -8.172, -0.286], [-6.291, -5.448, -0.286], [-4.718, -2.724, -0.286], [-4.718, -8.172, -0.286], [-3.145, -5.448, -0.286], [-1.573, -2.724, -0.286], [0.0, 0.0, -0.286], [-1.573, -4.54, 0.286], [-7.864, -4.54, 0.286], [-7.864, -9.988, 0.286], [-6.291, -7.264, 0.286], [-4.718, -4.54, 0.286], [-3.145, -1.816, 0.286], [-3.145, -7.264, 0.286], [-1.573, -4.54, 2.252], [-7.864, -4.54, 2.252], [-7.864, -9.988, 2.252], [-6.291, -7.264, 2.252], [-4.718, -4.54, 2.252], [-3.145, -1.816, 2.252], [-3.145, -7.264, 2.252], [-7.864, -8.172, 2.919], [-6.291, -5.448, 2.919], [-4.718, -2.724, 2.919], [-4.718, -8.172, 2.919], [-3.145, -5.448, 2.919], [-1.573, -2.724, 2.919], [0.0, 0.0, 2.919], [-7.861, -8.17, 4.8], [-6.29, -5.446, 4.794], [-4.718, -2.726, 4.797], [-4.717, -8.172, 4.804], [-3.148, -5.448, 4.801], [-1.571, -2.722, 4.798], [0.004, 0.001, 4.8], [-1.574, -4.539, 5.386], [-7.858, -4.542, 5.401], [-7.858, -9.988, 5.399], [-6.292, -7.255, 5.397], [-4.727, -4.54, 5.407], [-3.149, -1.823, 5.398], [-3.141, -7.266, 5.393], [-1.579, -4.532, 7.32], [-7.847, -4.541, 7.343], [-6.293, -7.245, 7.338], [-7.854, -9.992, 7.34], [-3.153, -1.829, 7.34], [-4.738, -4.536, 7.351], [-3.139, -7.267, 7.337], [-4.73, -8.178, 7.988], [-7.868, -8.165, 8.005], [-3.157, -5.432, 8.003], [-1.558, -2.717, 8.025], [-7.848, -2.732, 8.033], [-4.724, -2.732, 8.081], [-6.294, -5.445, 8.116], [-4.694, -8.171, 9.837], [-7.865, -8.147, 9.852], [-3.159, -5.464, 9.857], [-1.557, -2.726, 9.882], [-1.581, -8.154, 9.899], [-4.727, -2.726, 9.961], [-6.294, -5.452, 10.012], [-3.153, -7.263, 10.374], [-1.59, -4.512, 10.455], [-3.12, -1.847, 10.469], [-6.281, -7.296, 10.514], [-7.878, -9.957, 10.525], [-7.866, -4.532, 10.626], [-4.72, -4.534, 10.637], [-1.77, -4.86, 12.23], [-2.934, -1.499, 12.238], [-6.12, -7.832, 12.273], [-8.043, -9.438, 12.282], [-0.446, -1.414, 12.371], [-4.276, -4.914, 12.381], [-3.172, -7.262, 12.528], [-2.396, -3.182, 14.284], [-8.731, -10.482, 14.486], [-7.541, -5.104, 14.381], [-5.095, -3.981, 14.387], [-5.485, -6.778, 14.494], [-8.125, -7.651, 14.489], [-6.088, -9.6, 14.488], [-3.532, -8.65, 14.622], [-2.821, -5.882, 14.626], [-0.807, -1.409, 16.655], [-3.982, -4.959, 16.66], [-7.106, -8.63, 16.7], [-4.529, -7.779, 16.694], [-6.092, -3.24, 16.677], [-1.377, -4.136, 16.622], [-1.826, -6.763, 16.691], [-3.408, -2.223, 16.628], [-6.554, -5.847, 16.681], [-5.327, -5.42, 18.843], [-8.473, -9.019, 18.832], [-2.183, -1.773, 18.843], [-3.176, -7.274, 18.837], [-4.757, -2.72, 18.839], [-7.899, -6.364, 18.837], [-7.327, -3.698, 18.827], [-2.605, -4.577, 18.834], [-5.741, -8.22, 18.871], [-3.491, -8.664, 21.058], [-5.074, -4.103, 21.007], [-8.184, -7.75, 21.007], [-5.523, -6.809, 21.049], [-8.684, -10.445, 20.956], [-2.407, -3.176, 21.038], [-2.854, -5.882, 21.006], [-6.0, -9.506, 21.027], [-7.591, -4.975, 21.026]]}, "structure_relaxed_in_r2scan": {"lattice_angstrom": [[-7.864, -2.724, 0.0], [-1.573, -8.172, 0.0], [0.663, 3.342, 36.153]], "species": ["Si", "Si", "Ta", "Ta", "Si", "Ta", "Si", "Si", "Si", "Si", "Ta", "Ta", "Si", "Si", "N", "Ta", "Si", "Si", "N", "N", "N", "N", "N", "Ga", "Ga", "Ga", "Ga", "Ga", "Ga", "N", "N", "N", "Ga", "N", "N", "N", "Al", "Al", "Al", "Al", "Al", "Al", "Al", "N", "N", "N", "N", "N", "N", "N", "Ga", "Ga", "Ga", "Ga", "Ga", "Ga", "Ga", "N", "N", "N", "N", "N", "N", "N", "Al", "Al", "Al", "Al", "Al", "Al", "Al", "N", "N", "N", "N", "N", "N", "N", "Ga", "Ga", "Ga", "Ga", "Ga", "Ga", "Ga", "N", "N", "N", "N", "N", "N", "N", "Al", "Al", "Al", "Al", "Al", "Al", "Al", "N", "N", "N", "N", "N", "N", "N", "Ga", "Ga", "Ga", "Ga", "Ga", "Ga", "Ga", "N", "N", "N", "N", "N", "N", "N", "Al", "Al", "Al", "Al", "Al", "Al", "Al", "N", "N", "N", "N", "N", "N", "N", "Si", "Si", "Si", "Si", "Si", "Si", "Ta", "Ta", "Ta", "Si", "Si", "Ta", "Si", "Si", "Si", "Si", "Ta", "Ta", "Ta", "Si", "Si", "Si", "Si", "Si", "Si", "Si", "Si", "Si", "Ta", "Ta", "Ta", "Si", "Si", "Si", "Si", "Si", "Si", "Ta", "Ta", "Ta", "Si", "Si", "Si"], "cartesian_positions_angstrom": [[-6.791, -6.573, -13.058], [-1.986, -7.531, -13.001], [-6.138, -3.789, -12.971], [-4.615, -8.33, -12.984], [-0.851, -1.946, -13.03], [-1.479, -4.749, -12.919], [-7.216, -9.142, -12.919], [-4.047, -5.568, -12.97], [-3.554, -2.983, -12.898], [-3.082, -8.218, -10.953], [-5.553, -6.1, -10.941], [-8.567, -9.788, -10.816], [-7.472, -4.23, -10.625], [-5.995, -8.827, -10.743], [-1.621, -4.396, -9.93], [-1.979, -2.591, -10.868], [-2.936, -5.299, -10.568], [-4.958, -3.069, -10.532], [-3.659, -1.972, -9.813], [-6.283, -7.446, -9.769], [-2.898, -6.898, -9.823], [-4.473, -4.621, -9.852], [-1.569, -2.696, -7.334], [-3.216, -1.823, -7.89], [-6.315, -7.298, -7.875], [-3.111, -7.235, -7.895], [-7.834, -4.512, -8.023], [-4.69, -4.551, -7.859], [-1.529, -4.528, -7.969], [-4.696, -8.168, -7.283], [-6.29, -5.458, -7.292], [-7.879, -8.19, -7.255], [-7.908, -9.997, -8.123], [-0.007, -0.014, -7.265], [-4.773, -2.735, -7.245], [-3.108, -5.426, -7.24], [-7.873, -8.185, -5.382], [-6.296, -5.45, -5.385], [-4.742, -2.721, -5.373], [-4.708, -8.171, -5.381], [-3.132, -5.439, -5.362], [-1.567, -2.715, -5.412], [0.006, -0.006, -5.391], [-1.567, -4.525, -4.8], [-7.863, -4.544, -4.805], [-7.874, -9.988, -4.785], [-6.289, -7.269, -4.81], [-4.722, -4.543, -4.8], [-3.147, -1.819, -4.814], [-3.14, -7.262, -4.8], [-1.573, -4.54, -2.846], [-7.864, -4.54, -2.846], [-7.864, -9.988, -2.846], [-6.291, -7.264, -2.846], [-4.718, -4.54, -2.846], [-3.145, -1.816, -2.846], [-3.145, -7.264, -2.846], [-7.864, -8.172, -2.178], [-6.291, -5.448, -2.178], [-4.718, -2.724, -2.178], [-4.718, -8.172, -2.178], [-3.145, -5.448, -2.178], [-1.573, -2.724, -2.178], [0.0, 0.0, -2.178], [-7.864, -8.172, -0.286], [-6.291, -5.448, -0.286], [-4.718, -2.724, -0.286], [-4.718, -8.172, -0.286], [-3.145, -5.448, -0.286], [-1.573, -2.724, -0.286], [0.0, 0.0, -0.286], [-1.573, -4.54, 0.286], [-7.864, -4.54, 0.286], [-7.864, -9.988, 0.286], [-6.291, -7.264, 0.286], [-4.718, -4.54, 0.286], [-3.145, -1.816, 0.286], [-3.145, -7.264, 0.286], [-1.573, -4.54, 2.252], [-7.864, -4.54, 2.252], [-7.864, -9.988, 2.252], [-6.291, -7.264, 2.252], [-4.718, -4.54, 2.252], [-3.145, -1.816, 2.252], [-3.145, -7.264, 2.252], [-7.864, -8.172, 2.919], [-6.291, -5.448, 2.919], [-4.718, -2.724, 2.919], [-4.718, -8.172, 2.919], [-3.145, -5.448, 2.919], [-1.573, -2.724, 2.919], [0.0, 0.0, 2.919], [-7.863, -8.171, 4.809], [-6.292, -5.447, 4.802], [-4.72, -2.726, 4.805], [-4.717, -8.173, 4.815], [-3.15, -5.449, 4.812], [-1.572, -2.724, 4.807], [0.003, 0.001, 4.811], [-1.574, -4.539, 5.38], [-7.859, -4.543, 5.391], [-7.858, -9.987, 5.392], [-6.292, -7.255, 5.387], [-4.729, -4.538, 5.397], [-3.148, -1.824, 5.39], [-3.141, -7.266, 5.388], [-1.581, -4.533, 7.331], [-7.845, -4.544, 7.347], [-6.294, -7.248, 7.342], [-7.852, -9.992, 7.351], [-3.152, -1.833, 7.347], [-4.742, -4.535, 7.356], [-3.138, -7.268, 7.351], [-4.732, -8.182, 7.961], [-7.87, -8.164, 7.99], [-3.161, -5.431, 7.979], [-1.556, -2.717, 8.007], [-7.845, -2.737, 8.007], [-4.722, -2.732, 8.067], [-6.293, -5.451, 8.094], [-4.699, -8.177, 9.834], [-7.874, -8.152, 9.863], [-3.174, -5.462, 9.86], [-1.562, -2.731, 9.889], [-1.58, -8.166, 9.903], [-4.733, -2.72, 9.977], [-6.294, -5.468, 10.018], [-3.156, -7.263, 10.296], [-1.606, -4.524, 10.415], [-3.117, -1.834, 10.441], [-6.278, -7.313, 10.491], [-7.887, -9.952, 10.493], [-7.865, -4.547, 10.594], [-4.736, -4.533, 10.609], [-1.803, -4.872, 12.212], [-2.905, -1.459, 12.23], [-6.128, -7.874, 12.266], [-8.077, -9.402, 12.27], [-0.412, -1.398, 12.364], [-4.296, -4.927, 12.378], [-3.134, -7.251, 12.478], [-2.34, -3.175, 14.189], [-8.662, -10.48, 14.47], [-7.528, -5.096, 14.362], [-5.027, -3.954, 14.376], [-5.463, -6.756, 14.444], [-8.084, -7.654, 14.43], [-6.042, -9.581, 14.423], [-3.497, -8.632, 14.562], [-2.759, -5.862, 14.558], [-0.758, -1.369, 16.626], [-3.936, -4.966, 16.626], [-7.056, -8.617, 16.666], [-4.49, -7.766, 16.642], [-6.046, -3.245, 16.653], [-1.318, -4.123, 16.576], [-1.773, -6.741, 16.643], [-3.365, -2.214, 16.58], [-6.498, -5.825, 16.65], [-5.279, -5.4, 18.823], [-8.431, -8.996, 18.806], [-2.142, -1.757, 18.808], [-3.124, -7.268, 18.804], [-4.699, -2.715, 18.815], [-7.854, -6.345, 18.821], [-7.268, -3.689, 18.802], [-2.547, -4.589, 18.802], [-5.682, -8.227, 18.838], [-3.451, -8.644, 21.024], [-5.039, -4.096, 20.981], [-8.141, -7.74, 20.992], [-5.496, -6.802, 21.022], [-8.635, -10.424, 20.935], [-2.35, -3.171, 20.992], [-2.812, -5.884, 20.993], [-5.958, -9.497, 20.998], [-7.545, -4.965, 21.016]]}}, {"contact_face": "(0001)", "contact_strains_percent": [0.5, 0.5], "area_angstrom2": 60.0, "formula": "Al28Ga28N62Si53Ta26", "electron_barrier_eV": 1.05, "hole_barrier_eV": 3.13, "interface_energy_J_per_m2": 1.6, "rough_electron_barrier_at_the_opposite_face_eV": 1.36, "k_mesh": [4, 4, 1], "largest_force_eV_per_angstrom": 0.028, "relaxation_settled": true, "thickest_mixed_layer_angstrom": 0.0, "contact_atoms": 79, "contact_atoms_over_3.6_angstrom_from_the_semiconductors": 57, "structure_from_the_learned_potential": {"lattice_angstrom": [[6.291, 5.448, 0.0], [-7.864, 2.724, 0.0], [-1.404, 0.614, 40.756]], "species": ["Si", "Si", "Si", "Si", "Si", "Si", "Ta", "Ta", "Ta", "Ta", "Ta", "Ta", "Si", "Si", "Si", "Si", "Si", "Si", "N", "N", "N", "N", "N", "N", "Ga", "Ga", "Ga", "Ga", "Ga", "N", "Ga", "Ga", "N", "N", "N", "N", "N", "N", "Al", "Al", "Al", "Al", "Al", "Al", "Al", "N", "N", "N", "N", "N", "N", "N", "Ga", "Ga", "Ga", "Ga", "Ga", "Ga", "Ga", "N", "N", "N", "N", "N", "N", "N", "Al", "Al", "Al", "Al", "Al", "Al", "Al", "N", "N", "N", "N", "N", "N", "N", "Ga", "Ga", "Ga", "Ga", "Ga", "Ga", "Ga", "N", "N", "N", "N", "N", "N", "N", "Al", "Al", "Al", "Al", "Al", "Al", "Al", "N", "N", "N", "N", "N", "N", "N", "Ga", "Ga", "Ga", "Ga", "Ga", "Ga", "Ga", "N", "N", "N", "N", "N", "N", "N", "Al", "Al", "Al", "Al", "Al", "Al", "Al", "N", "N", "N", "N", "N", "N", "N", "Si", "Si", "Si", "Si", "Si", "Ta", "Ta", "Si", "Ta", "Si", "Ta", "Ta", "Si", "Si", "Si", "Si", "Si", "Si", "Si", "Ta", "Ta", "Ta", "Si", "Si", "Si", "Ta", "Ta", "Ta", "Si", "Si", "Si", "Si", "Si", "Si", "Ta", "Ta", "Ta", "Si", "Si", "Si", "Si", "Si", "Si", "Si", "Si", "Si", "Ta", "Ta", "Ta", "Si", "Si", "Si", "Ta", "Ta", "Ta", "Si", "Si", "Si", "Si", "Si", "Si"], "cartesian_positions_angstrom": [[4.22, 4.491, -13.262], [1.676, 5.624, -13.221], [-3.071, 4.658, -13.199], [-0.502, 3.617, -13.196], [-0.004, 1.007, -13.228], [-5.228, 2.722, -13.163], [2.12, 2.788, -13.054], [-2.586, 1.936, -13.041], [-0.947, 6.397, -13.043], [5.276, 5.344, -11.203], [-4.298, 3.859, -11.117], [0.679, 4.557, -11.149], [3.243, 3.751, -10.774], [0.841, 1.737, -10.93], [2.839, 6.263, -10.841], [-2.068, 5.467, -10.808], [-1.658, 2.643, -10.558], [-0.089, 7.24, -10.554], [-0.005, 3.027, -9.942], [1.29, 6.295, -9.95], [-5.976, 3.44, -9.897], [-2.591, 3.977, -9.86], [-2.093, 1.176, -9.702], [-1.544, 6.74, -9.679], [-6.252, 3.614, -7.915], [-3.075, 3.692, -7.905], [1.554, 6.327, -7.939], [-1.637, 0.912, -7.851], [-1.595, 6.413, -7.808], [-4.657, 2.711, -7.328], [0.004, 3.553, -7.92], [3.136, 3.623, -8.084], [1.605, 2.708, -7.32], [-0.021, 5.401, -7.316], [-3.181, 5.489, -7.275], [-0.001, 0.074, -7.246], [3.099, 5.395, -7.287], [-1.569, 2.732, -7.231], [-4.699, 2.718, -5.39], [-3.162, 5.46, -5.368], [-1.57, 2.728, -5.345], [0.0, 5.431, -5.384], [0.003, 0.023, -5.351], [1.59, 2.722, -5.39], [3.129, 5.427, -5.377], [-6.272, 3.631, -4.826], [3.139, 3.629, -4.804], [-3.146, 3.64, -4.817], [-1.571, 6.358, -4.835], [-1.589, 0.903, -4.814], [0.013, 3.622, -4.818], [1.565, 6.353, -4.832], [-6.291, 3.632, -2.846], [3.145, 3.632, -2.846], [-3.145, 3.632, -2.846], [-1.573, 6.356, -2.846], [-1.573, 0.908, -2.846], [0.0, 3.632, -2.846], [1.573, 6.356, -2.846], [-4.718, 2.724, -2.178], [-3.145, 5.448, -2.178], [-1.573, 2.724, -2.178], [0.0, 5.448, -2.178], [0.0, 0.0, -2.178], [1.573, 2.724, -2.178], [3.145, 5.448, -2.178], [-4.718, 2.724, -0.286], [-3.145, 5.448, -0.286], [-1.573, 2.724, -0.286], [0.0, 5.448, -0.286], [0.0, 0.0, -0.286], [1.573, 2.724, -0.286], [3.145, 5.448, -0.286], [-6.291, 3.632, 0.286], [3.145, 3.632, 0.286], [-3.145, 3.632, 0.286], [-1.573, 6.356, 0.286], [-1.573, 0.908, 0.286], [0.0, 3.632, 0.286], [1.573, 6.356, 0.286], [-6.291, 3.632, 2.252], [3.145, 3.632, 2.252], [-3.145, 3.632, 2.252], [-1.573, 6.356, 2.252], [-1.573, 0.908, 2.252], [0.0, 3.632, 2.252], [1.573, 6.356, 2.252], [-4.718, 2.724, 2.919], [-3.145, 5.448, 2.919], [-1.573, 2.724, 2.919], [0.0, 5.448, 2.919], [0.0, 0.0, 2.919], [1.573, 2.724, 2.919], [3.145, 5.448, 2.919], [-4.717, 2.725, 4.8], [-3.145, 5.45, 4.803], [-1.571, 2.724, 4.797], [0.002, 5.447, 4.805], [0.004, 0.004, 4.796], [1.57, 2.722, 4.799], [3.146, 5.447, 4.801], [-6.291, 3.633, 5.406], [3.137, 3.628, 5.394], [-3.142, 3.629, 5.394], [-1.572, 6.366, 5.39], [-1.568, 0.908, 5.394], [-0.002, 3.624, 5.404], [1.575, 6.358, 5.391], [-1.562, 0.912, 7.334], [-1.568, 6.382, 7.329], [3.126, 3.624, 7.335], [-3.14, 3.625, 7.336], [-6.29, 3.636, 7.352], [1.578, 6.361, 7.334], [-0.01, 3.613, 7.351], [-3.14, 5.457, 7.981], [-0.006, 5.441, 7.986], [3.163, 5.445, 8.001], [-4.718, 2.732, 8.036], [-1.584, 2.709, 8.07], [1.56, 2.713, 8.084], [-0.001, 0.024, 8.078], [-3.134, 5.476, 9.815], [0.02, 5.454, 9.836], [3.138, 5.448, 9.855], [-4.673, 2.705, 9.908], [1.554, 2.694, 9.969], [-1.611, 2.727, 9.953], [0.002, 0.039, 9.96], [1.588, 6.321, 10.408], [3.147, 3.622, 10.446], [-1.563, 6.391, 10.447], [-3.15, 3.694, 10.512], [-0.039, 3.625, 10.52], [-6.246, 3.595, 10.639], [-1.597, 0.902, 10.636], [-1.181, 6.336, 12.246], [3.145, 3.788, 12.277], [-0.352, 4.061, 12.291], [-5.92, 2.97, 12.367], [4.166, 6.12, 12.413], [1.513, 5.949, 12.54], [-3.157, 4.381, 12.52], [-6.786, 3.543, 14.44], [-2.488, 7.034, 14.436], [-1.262, 1.632, 14.452], [-3.952, 2.503, 14.413], [0.764, 3.472, 14.54], [-4.56, 5.256, 14.531], [0.107, 6.249, 14.62], [-1.796, 4.204, 14.613], [2.82, 5.178, 14.649], [-3.521, 6.146, 16.671], [-0.369, 2.549, 16.717], [1.214, 7.115, 16.694], [-0.847, 5.234, 16.738], [-5.585, 4.311, 16.699], [3.901, 6.154, 16.72], [1.83, 4.305, 16.734], [-2.903, 3.371, 16.699], [-1.326, 7.919, 16.671], [1.527, 5.696, 18.875], [-3.197, 4.776, 18.873], [-0.05, 1.143, 18.879], [-0.619, 3.824, 18.89], [-5.351, 2.926, 18.883], [4.097, 4.725, 18.877], [-1.048, 6.654, 18.883], [2.103, 3.004, 18.887], [-2.613, 2.1, 18.891], [-2.408, 7.045, 21.058], [0.738, 3.417, 21.059], [-3.981, 2.51, 21.053], [0.201, 6.203, 21.058], [-4.515, 5.295, 21.061], [-1.369, 1.662, 21.062], [-1.87, 4.265, 21.058], [-6.59, 3.357, 21.062], [2.849, 5.171, 21.055], [-3.527, 6.161, 23.229], [-0.382, 2.534, 23.231], [1.191, 7.085, 23.223], [-0.833, 5.231, 23.247], [-5.557, 4.324, 23.245], [3.882, 6.138, 23.24], [1.855, 4.3, 23.23], [-2.865, 3.396, 23.226], [-1.292, 7.934, 23.228], [1.533, 5.7, 25.378], [-3.184, 4.779, 25.396], [-0.051, 1.14, 25.395], [-0.599, 3.827, 25.433], [-5.325, 2.932, 25.442], [4.139, 4.728, 25.422], [-1.056, 6.642, 25.425], [2.078, 3.005, 25.43], [-2.656, 2.107, 25.409]]}, "structure_relaxed_in_r2scan": {"lattice_angstrom": [[6.291, 5.448, 0.0], [-7.864, 2.724, 0.0], [-1.35, 0.636, 40.746]], "species": ["Si", "Si", "Si", "Si", "Si", "Si", "Ta", "Ta", "Ta", "Ta", "Ta", "Ta", "Si", "Si", "Si", "Si", "Si", "Si", "N", "N", "N", "N", "N", "N", "Ga", "Ga", "Ga", "Ga", "Ga", "N", "Ga", "Ga", "N", "N", "N", "N", "N", "N", "Al", "Al", "Al", "Al", "Al", "Al", "Al", "N", "N", "N", "N", "N", "N", "N", "Ga", "Ga", "Ga", "Ga", "Ga", "Ga", "Ga", "N", "N", "N", "N", "N", "N", "N", "Al", "Al", "Al", "Al", "Al", "Al", "Al", "N", "N", "N", "N", "N", "N", "N", "Ga", "Ga", "Ga", "Ga", "Ga", "Ga", "Ga", "N", "N", "N", "N", "N", "N", "N", "Al", "Al", "Al", "Al", "Al", "Al", "Al", "N", "N", "N", "N", "N", "N", "N", "Ga", "Ga", "Ga", "Ga", "Ga", "Ga", "Ga", "N", "N", "N", "N", "N", "N", "N", "Al", "Al", "Al", "Al", "Al", "Al", "Al", "N", "N", "N", "N", "N", "N", "N", "Si", "Si", "Si", "Si", "Si", "Ta", "Ta", "Si", "Ta", "Si", "Ta", "Ta", "Si", "Si", "Si", "Si", "Si", "Si", "Si", "Ta", "Ta", "Ta", "Si", "Si", "Si", "Ta", "Ta", "Ta", "Si", "Si", "Si", "Si", "Si", "Si", "Ta", "Ta", "Ta", "Si", "Si", "Si", "Si", "Si", "Si", "Si", "Si", "Si", "Ta", "Ta", "Ta", "Si", "Si", "Si", "Ta", "Ta", "Ta", "Si", "Si", "Si", "Si", "Si", "Si"], "cartesian_positions_angstrom": [[4.181, 4.463, -13.226], [1.619, 5.596, -13.191], [-3.134, 4.656, -13.152], [-0.557, 3.594, -13.131], [-0.027, 1.023, -13.187], [-5.257, 2.659, -13.128], [2.078, 2.774, -13.037], [-2.633, 1.906, -13.051], [-1.009, 6.362, -13.036], [5.237, 5.388, -11.191], [-4.322, 3.784, -11.083], [0.664, 4.555, -11.103], [3.239, 3.737, -10.743], [0.831, 1.773, -10.924], [2.812, 6.23, -10.842], [-2.21, 5.495, -10.825], [-1.659, 2.611, -10.576], [-0.148, 7.227, -10.605], [-0.021, 3.02, -9.892], [1.273, 6.355, -9.949], [-6.032, 3.435, -9.894], [-2.546, 3.973, -9.872], [-2.161, 1.201, -9.666], [-1.558, 6.691, -9.684], [-6.258, 3.619, -7.935], [-3.062, 3.692, -7.94], [1.551, 6.337, -7.966], [-1.647, 0.919, -7.857], [-1.595, 6.409, -7.832], [-4.656, 2.721, -7.325], [0.009, 3.562, -7.93], [3.138, 3.617, -8.108], [1.604, 2.707, -7.304], [-0.014, 5.411, -7.299], [-3.175, 5.481, -7.266], [-0.006, 0.074, -7.243], [3.087, 5.396, -7.274], [-1.564, 2.741, -7.215], [-4.698, 2.721, -5.404], [-3.162, 5.459, -5.38], [-1.57, 2.732, -5.35], [0.001, 5.436, -5.392], [0.002, 0.024, -5.362], [1.59, 2.722, -5.4], [3.125, 5.427, -5.387], [-6.272, 3.632, -4.812], [3.141, 3.629, -4.791], [-3.146, 3.641, -4.8], [-1.571, 6.361, -4.817], [-1.589, 0.905, -4.801], [0.016, 3.627, -4.802], [1.566, 6.358, -4.815], [-6.291, 3.632, -2.846], [3.145, 3.632, -2.846], [-3.145, 3.632, -2.846], [-1.573, 6.356, -2.846], [-1.573, 0.908, -2.846], [0.0, 3.632, -2.846], [1.573, 6.356, -2.846], [-4.718, 2.724, -2.178], [-3.145, 5.448, -2.178], [-1.573, 2.724, -2.178], [0.0, 5.448, -2.178], [0.0, 0.0, -2.178], [1.573, 2.724, -2.178], [3.145, 5.448, -2.178], [-4.718, 2.724, -0.286], [-3.145, 5.448, -0.286], [-1.573, 2.724, -0.286], [0.0, 5.448, -0.286], [0.0, 0.0, -0.286], [1.573, 2.724, -0.286], [3.145, 5.448, -0.286], [-6.291, 3.632, 0.286], [3.145, 3.632, 0.286], [-3.145, 3.632, 0.286], [-1.573, 6.356, 0.286], [-1.573, 0.908, 0.286], [0.0, 3.632, 0.286], [1.573, 6.356, 0.286], [-6.291, 3.632, 2.252], [3.145, 3.632, 2.252], [-3.145, 3.632, 2.252], [-1.573, 6.356, 2.252], [-1.573, 0.908, 2.252], [0.0, 3.632, 2.252], [1.573, 6.356, 2.252], [-4.718, 2.724, 2.919], [-3.145, 5.448, 2.919], [-1.573, 2.724, 2.919], [0.0, 5.448, 2.919], [0.0, 0.0, 2.919], [1.573, 2.724, 2.919], [3.145, 5.448, 2.919], [-4.718, 2.726, 4.812], [-3.148, 5.452, 4.815], [-1.574, 2.726, 4.808], [-0.002, 5.449, 4.818], [0.001, 0.005, 4.805], [1.568, 2.724, 4.809], [3.143, 5.448, 4.812], [-6.293, 3.635, 5.392], [3.135, 3.631, 5.388], [-3.143, 3.634, 5.388], [-1.575, 6.369, 5.384], [-1.57, 0.91, 5.38], [-0.003, 3.626, 5.394], [1.574, 6.36, 5.382], [-1.568, 0.915, 7.334], [-1.574, 6.387, 7.343], [3.125, 3.629, 7.349], [-3.142, 3.635, 7.351], [-6.294, 3.64, 7.353], [1.576, 6.363, 7.342], [-0.013, 3.612, 7.361], [-3.144, 5.465, 7.975], [-0.008, 5.444, 7.96], [3.16, 5.451, 7.984], [-4.723, 2.734, 8.005], [-1.588, 2.707, 8.043], [1.561, 2.714, 8.06], [-0.004, 0.033, 8.053], [-3.143, 5.482, 9.848], [0.011, 5.461, 9.833], [3.13, 5.459, 9.868], [-4.678, 2.716, 9.9], [1.554, 2.704, 9.973], [-1.621, 2.727, 9.957], [-0.008, 0.048, 9.96], [1.576, 6.336, 10.36], [3.127, 3.648, 10.423], [-1.557, 6.409, 10.401], [-3.154, 3.691, 10.45], [-0.039, 3.625, 10.456], [-6.252, 3.595, 10.617], [-1.607, 0.901, 10.622], [-1.199, 6.295, 12.212], [3.219, 3.715, 12.287], [-0.379, 4.041, 12.238], [-5.908, 2.964, 12.346], [4.149, 6.127, 12.433], [1.499, 5.94, 12.501], [-3.112, 4.332, 12.522], [-6.78, 3.522, 14.411], [-2.462, 7.035, 14.418], [-1.234, 1.632, 14.454], [-3.929, 2.444, 14.375], [0.801, 3.483, 14.481], [-4.496, 5.227, 14.511], [0.11, 6.243, 14.568], [-1.761, 4.18, 14.568], [2.843, 5.124, 14.593], [-3.489, 6.131, 16.643], [-0.316, 2.513, 16.692], [1.258, 7.075, 16.654], [-0.814, 5.214, 16.722], [-5.556, 4.286, 16.674], [3.937, 6.148, 16.692], [1.853, 4.291, 16.69], [-2.884, 3.353, 16.668], [-1.309, 7.928, 16.651], [1.522, 5.671, 18.862], [-3.166, 4.771, 18.862], [-0.046, 1.121, 18.885], [-0.624, 3.799, 18.878], [-5.347, 2.894, 18.864], [4.088, 4.713, 18.861], [-1.028, 6.638, 18.873], [2.138, 2.988, 18.866], [-2.6, 2.096, 18.874], [-2.4, 7.038, 21.047], [0.754, 3.393, 21.049], [-3.971, 2.496, 21.052], [0.213, 6.19, 21.048], [-4.499, 5.28, 21.046], [-1.367, 1.653, 21.052], [-1.861, 4.251, 21.051], [-6.576, 3.339, 21.048], [2.856, 5.159, 21.043], [-3.528, 6.145, 23.229], [-0.378, 2.518, 23.236], [1.188, 7.064, 23.221], [-0.822, 5.222, 23.229], [-5.548, 4.315, 23.224], [3.883, 6.128, 23.23], [1.873, 4.289, 23.224], [-2.848, 3.395, 23.229], [-1.278, 7.929, 23.228], [1.541, 5.687, 25.383], [-3.183, 4.771, 25.418], [-0.036, 1.137, 25.414], [-0.611, 3.837, 25.446], [-5.329, 2.93, 25.448], [4.153, 4.749, 25.438], [-1.055, 6.609, 25.426], [2.084, 2.978, 25.425], [-2.638, 2.07, 25.426]]}}], "notes_on_the_results": {"notes": ["in cells 1 and 2 the two interfaces together hold much more N than the semiconductor's formula gives, as the search could add and remove atoms; a real contact with less N to draw on could have another barrier", "the search could add or remove atoms at the chemical potentials given, as if from a reservoir, and the interface energy includes what that gained; had the two crystals been their only source, with pure elements left over or the alloy's proportions shifted, the same cells would give 2.20 J/m², or less if those elements reacted in turn"]}, "run_times": ["structure search with the learned potential PET-MAD, 2 runs (177 to 197 atoms): 959 to 981 s each on 16 vCPUs (AMD EPYC).", "r²SCAN relaxation in our DFT code, 2 runs (177 to 197 atoms): 240 to 539 s each on 16 vCPUs (AMD EPYC, Intel Xeon).", "r²SCAN single point in our DFT code (177 atoms): 531 s on 16 vCPUs (AMD EPYC).", "r²SCAN single point in our DFT code (197 atoms): 214 s on 16 vCPUs (AMD EPYC)."]}